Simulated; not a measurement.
{"formula": "LaCuZnAl2", "space_group": "Imm2", "property": "orbital make-up of the electronic states", "method": {"name": "r²SCAN, with Löwdin's projections of the states", "program": "our DFT code", "known_error": "In our tests on 61 crystals, our DFT code and VASP agreed within 0.05 eV on a centre and 1 point on a share nine times in ten, but another choice of orbitals often changes a share by 10 to 60% of itself, and typically moves a centre by 0.1 eV, or by 0.3 for an early metal's d and 0.7 for a metal's p."}, "notes": ["Our DFT code projects the states on free atoms' orbitals, made orthogonal by Löwdin's method, and our own script averages over energy, so counts and shares are approximate.", "A shell's centre is the mean energy of the middle 80% of its filled states, over all its element's atoms, and its marks are the means around their 10% and 90% points. Its count includes its share of the bonds, so a formally empty shell has one too.", "In our tests against measurement (in arXiv:1505.05245 and arXiv:2007.11150), r²SCAN put the d states of Zn and Cd 1.6 to 3.2 eV too high.", "Energies are from the Fermi level, and states are counted down to −12 eV, or −17 for La 5d, Zn 3d and Al 3p. A shell may have gaps between its marks, so its centre is a mean and needn't be a level. Weight in a distant band can pull a mark far out, and the centre too.", "Densities of states are of both spins, and are converged to about 5%, except beside narrow peaks and in dips. Those at the Fermi level are averaged over about 0.1 eV, so beside a steep edge they take in its tail.", "The rest of the states lies in shells that aren't named, such as most elements' outer s, or in no orbital, as between the atoms. Most metals' empty p shells aren't projected on, so their neighbours' counts and shares take in part of that weight.", "The d shell of La is wide enough to take in part of the neighbours' states, so its weight in the filled states and at the Fermi level can be too high.", "The f shell of La is empty in the free atom, so its count is mixed in from other states, and its weight in the filled states and at the Fermi level depends much on the projection."], "values": {"filled_shells": {"La 5d": {"electrons_per_atom": 2.4, "centre_eV": -1.95, "lower_mark_eV": -5.7, "upper_mark_eV": -0.2}, "La 4f": {"electrons_per_atom": 0.1, "centre_eV": -1.56, "lower_mark_eV": -4.2, "upper_mark_eV": -0.2}, "Cu 3d": {"electrons_per_atom": 9.7, "centre_eV": -3.21, "lower_mark_eV": -3.8, "upper_mark_eV": -2.5}, "Zn 3d": {"electrons_per_atom": 9.9, "centre_eV": -7.2, "lower_mark_eV": -7.4, "upper_mark_eV": -7.0}, "Al 3p": {"electrons_per_atom": 2.5, "centre_eV": -2.62, "lower_mark_eV": -7.2, "upper_mark_eV": -0.5}}, "states_at_the_fermi_level_per_eV_per_atom": 0.44, "mean_states_per_eV_per_atom_in_ranges_from_the_fermi_level": {"−1.5 to 0 eV": 0.58, "−0.3 to 0 eV": 0.52, "0 to 0.3 eV": 0.4, "0 to 1.5 eV": 0.3}, "shares_at_the_fermi_level_percent": {"La 5d": 42, "Al 3p": 30, "Cu 3d": 4, "La 4f": 3, "Zn 3d": 1, "the rest": 20}, "states_at_the_fermi_level_per_eV_per_atom_of_its_element": {"La 5d": 0.93, "La 4f": 0.074, "Cu 3d": 0.096, "Zn 3d": 0.011, "Al 3p": 0.33}}, "structure": {"cell": {"a": 4.283, "b": 4.319, "c": 10.522}, "sites": [["La", "2a", 0, 0, 0], ["Cu", "2a", 0, 0, 0.3745], ["Zn", "2b", 0, 0.5, 0.2518], ["Al", "2a", 0, 0, 0.6069], ["Al", "2b", 0, 0.5, 0.7562]], "relaxed_in": "r²SCAN", "starting_structure": "a calculated one from the Alexandria database"}, "ground_state": {"method": "r²SCAN", "program": "our DFT code", "energy_above_hull_meV_per_atom": 56, "magnetic_order": "none"}, "notes_on_the_results": {"notes": ["Within 1.5 eV of the Fermi level the density of states, per eV and atom and averaged over about 0.1 eV, is highest (0.76) at −0.55 eV. It stays above half of that from −2.08 to +0.23 eV, which reaches beyond those 1.5 eV. Within 1.5 eV of the Fermi level it is lowest (0.21) at +0.95 eV."]}, "run_times": {"this_property": ["Our DFT code, r²SCAN single point with density of states (5 atoms, 9×9×9 k-mesh, 17×17×17 k-mesh for the density of states): 24 s on 16 vCPUs (AMD EPYC)."]}}